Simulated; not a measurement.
{"formula": "V6O13", "space_group": "C2/m", "property": "surface energy and work function", "of": {"face": "(2 0 -1)", "terminations": ["VO, with 2 O at 0.43 Å beneath it as cut", "O, with O at 0.35 Å and V at 0.54 Å beneath it as cut"]}, "method": {"name": "r²SCAN on a slab", "program": "dft", "known_error": "In our r²SCAN tests on four faces of Fe and Ni, work functions were 0.25 to 1.0 eV too low, and Fe's mean surface energy matched measurement; other magnets' are untested."}, "notes": ["The slab was started in the crystal's magnetic order, and no other was tried at the face.", "The surface stress is rough: in our test on one face of a metal, it went from 0.8 to 1.9 N/m with the mesh and the thickness.", "The moments are sizes, for each element's outermost atoms, however deep those lie. Each is within a sphere whose radius is about 0.4 of its atom's shortest bond, so a change in that bond at the face changes the value by that alone.", "The cut breaks 12.7 V–O (1.75 to 2.07 Å) bonds per nm², for the two new faces together.", "The slab's two sides differ, so its energy and stress are their means, and any pair of numbers is in the order of the terminations.", "The slab's atoms weren't shaken in DFT, so any distortion that orders the orbitals at the face may have been missed. In our tests with a U on six faces whose ions have a choice of orbitals, shaking lowered two surface energies, by 12 and 23%.", "The slab is bare and stoichiometric. A learned potential (PET-OMat) chose its cut and starting positions, from which r²SCAN relaxed it, with its middle held. A reconstruction may have been missed, and no other thickness was tried.", "The remaining notes are on the crystal's structure and ground state.", "Without a U, r²SCAN can turn an insulating oxide or halide with moments into a metal.", "r²SCAN can give a metal moments that are too large, or that the real one lacks, and can choose the wrong order."], "caution": "Some of these results are doubtful; see the notes after them.", "structure": {"cell": {"a": 11.865, "b": 3.656, "c": 10.13, "beta": 100.76}, "sites": [["V", "4i", 0.0878, 0, 0.6381], ["V", "4i", 0.1471, 0, -0.0005], ["V", "4i", 0.2103, 0, 0.3628], ["O", "2a", 0, 0, 0], ["O", "4i", 0.0628, 0, 0.4075], ["O", "4i", 0.1135, 0, 0.8038], ["O", "4i", 0.1766, 0, 0.1982], ["O", "4i", 0.2513, 0, 0.5937], ["O", "4i", 0.32, 0, 0.9991], ["O", "4i", 0.3793, 0, 0.3856]], "relaxed_in": "r²SCAN", "starting_structure": "a measured one from the Crystallography Open Database", "slab": {"atoms": 38, "thickness_A": 11.0, "surface_cell": {"a": 3.66, "b": 10.9, "gamma": 80.3}}}, "values": {"mean_surface_energy_J_per_m2": 0.99, "work_function_eV": [4.88, 5.75], "mean_tensile_surface_stress_averaged_over_directions_N_per_m": 1.2, "outer_atoms_move_out_from_slab_middle_A": [{"O": -0.07, "V": -0.24}, {"O": 0.27}], "moment_within_spheres_of_topmost_atoms_μB": [{"V": 0.74}, {"V": 0.22}], "their_moment_within_spheres_in_the_crystal_μB": [{"V": 0.75}, {"V": 0.56}]}, "ground_state": {"method": "r²SCAN", "program": "dft", "energy_above_hull_meV_per_atom": 0, "magnetic_order": "ferromagnetic", "kind_of_order_is_decided_in_this_method": false}, "notes_on_the_results": {"notes": ["In r²SCAN+U (U = 1 eV on V) the crystal is a metal. Here it's relaxed and cut without the U, which our slabs keep only for closed shells, or for magnets with a clear gap. The slab's d or f electrons may still have settled in other orbitals than the crystal's, which isn't checked directly.", "Another cut of this face gives 0.9 J/m².", "The remaining notes are on the crystal's structure and ground state.", "The magnetic order is undecided, since the lowest states are too close to rank with confidence."]}, "run_times": {"this_property": ["The learned potential PET-OMat, first guess at the structure, which DFT may not use (19 atoms): 9 s on 4 vCPUs (AMD EPYC).", "The learned potential PET-OMat, screening and relaxations of candidate slabs, 4 runs: from 2.8 min (at most 96 atoms, 1 face) to 5.0 min (at most 96 atoms, 12 faces) on 16 vCPUs (AMD EPYC), summing to 16 min.", "r²SCAN relaxation in a fixed cell, 5 runs (spin-polarised, cell with vacuum): from 11 min (38 atoms, 60 k-points, 7 steps) to 1.7 h (76 atoms, 20 k-points, 26 steps) on 16 vCPUs (AMD EPYC), summing to 3.6 h.", "r²SCAN single point, 8 runs (spin-polarised): from 2.8 min (19 atoms, 900 k-points) to 10 min (76 atoms, 45 k-points, cell with vacuum) on 16 vCPUs (AMD EPYC), summing to 42 min.", "r²SCAN single point, 2 runs (38 atoms, 540 k-points, spin-polarised): 4.7 to 9.3 min each on 32 vCPUs.", "Together these used 80 vCPU-hours.", "These runs were for 5 cuts of its faces together."]}}